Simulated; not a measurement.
{"formula": "Rb2PbCoF6", "space_group": "C2/m", "property": "orbital make-up of the electronic states", "method": {"name": "r²SCAN+U (U = 2.3 eV on Co), with Löwdin's projections of the states", "program": "our DFT code", "known_error": "In our tests on eleven compounds of Cr to Ni, VASP's U, which acts on other orbitals than our DFT code's, gave the d states 1 to 9 points more of the valence edge, in one made the lowest empty state another band's, and moved the d states' centre up by up to 0.4 eV and the anion's p down by up to 0.6 in the five where those were compared, while another choice of orbitals often changes a share by 10 to 60% of itself."}, "notes": ["Our DFT code projects the states on free atoms' orbitals, made orthogonal by Löwdin's method, and our own script averages over energy, so counts and shares are approximate.", "A shell's centre is the mean energy of the middle 80% of its filled states, over all its element's atoms, and its marks are the means around their 10% and 90% points. Its count includes its share of the bonds, so a formally empty shell has one too.", "What a shell has below the lowest energy that is counted, as in the 2s bands of N, O and F, is left out, so its count can be short.", "Energies are from the valence-band top, and states are counted down to −12 eV, or −17 for Rb 4p and Pb 6s. A shell may have gaps between its marks, so its centre is a mean and needn't be a level. Weight in a distant band can pull a mark far out, and the centre too.", "The U lowers the filled states of the shell that it acts on and raises the empty ones, so these figures depend on its size.", "The shares of the highest filled and the lowest empty state are means over any states that are degenerate with them. Those within 0.3 eV can differ, since a flatter band nearby can outweigh that state.", "The rest of the states lies in shells that aren't named, such as most elements' outer s, or in no orbital, as between the atoms. Most metals' empty p shells aren't projected on, so their neighbours' counts and shares take in part of that weight.", "These states are calculated without spin–orbit coupling, which would split Pb 6p and Rb 4p.", "The remaining notes are on the crystal's structure and ground state.", "In our tests on five chlorides and bromides, the gap in r²SCAN with a U was up to 1.5 eV too narrow. We have tested no fluoride, whose gap may be several eV too narrow.", "With spin–orbit coupling a gap in r²SCAN+U is usually too narrow, so it needn't be nearer the real one than the gap without.", "r²SCAN+U can choose the wrong magnetic order, or give one to a crystal that really has none.", "With a U, an order of the d orbitals can distort a crystal far more than it really does."], "caution": "The crystal's structure or ground state is in some doubt; see the notes after the results.", "values": {"filled_shells": {"Rb 4p": {"electrons_per_atom": 6.0, "centre_eV": -9.64, "lower_mark_eV": -9.7, "upper_mark_eV": -9.6}, "Pb 6s": {"electrons_per_atom": 1.9, "centre_eV": -5.46, "lower_mark_eV": -7.8, "upper_mark_eV": -0.9}, "Pb 6p": {"electrons_per_atom": 0.7, "centre_eV": -4.59, "lower_mark_eV": -7.0, "upper_mark_eV": -2.5}, "Co 3d": {"electrons_per_atom": 7.1, "centre_eV": -2.14, "lower_mark_eV": -5.1, "upper_mark_eV": -0.1}, "F 2p": {"electrons_per_atom": 5.7, "centre_eV": -3.61, "lower_mark_eV": -5.1, "upper_mark_eV": -2.4}}, "shares_within_0.3_eV_of_the_valence_band_top_percent": {"Co 3d": 84, "F 2p": 14, "Pb 6s": 1, "the rest": 1}, "shares_within_0.3_eV_of_the_conduction_band_bottom_percent": {"Co 3d": 94, "F 2p": 3, "Pb 6p": 2, "the rest": 1}, "shares_of_the_highest_filled_state_percent": {"Co 3d": 69, "F 2p": 24, "Pb 6s": 7, "the rest": 1}, "shares_of_the_lowest_empty_state_percent": {"Co 3d": 92, "Pb 6p": 4, "F 2p": 2, "the rest": 2}}, "structure": {"cell": {"a": 10.807, "b": 6.233, "c": 6.31, "beta": 125.06}, "sites": [["Rb", "4i", 0.2466, 0, 0.7421], ["Pb", "2a", 0, 0, 0], ["Co", "2d", 0, 0.5, 0.5], ["F", "4i", 0.2713, 0, 0.2237], ["F", "8j", 0.0274, 0.2677, 0.3007]], "relaxed_in": "r²SCAN+U (U = 2.3 eV on Co)", "starting_structure": "a calculated one from the Alexandria database"}, "ground_state": {"method": "r²SCAN+U", "program": "our DFT code", "energy_above_hull_meV_per_atom": 25, "magnetic_order": "antiferromagnetic"}, "notes_on_the_results": {"notes": ["The highest energy at which Rb 4p holds most of the states is −9.52 eV, and the next band begins 1.55 eV above that.", "The remaining notes are on the crystal's structure and ground state.", "The crystal's relaxation began in space group I4/mmm with 10 atoms in the primitive cell, and didn't keep that symmetry.", "The electrons with a U may settle in several states, and this is the lowest that a search found in this cell."]}, "run_times": {"this_property": ["Our DFT code, r²SCAN+U single point with density of states (20 atoms, 75 k-points, 726-point k-mesh for the density of states, spin-polarised): 71 s on 16 vCPUs (Intel Xeon)."]}}